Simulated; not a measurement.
{"title": "Selective deposition: a molecule's loss from a full layer of HexSH [hexanethiol] on bare W(110), by H₂O [water]", "notation": "A star marks what is bound to the surface. Where an atom or a bond is called the face's, it may be the layer's.", "scope": "Only a few sorts of loss were searched, and “the by-product” is whatever leaves the layer. The co-reactant has to react within the layer. Any that splits elsewhere on the metal and diffuses in is left out. No other isomer of what leaves was searched.", "series": [{"series": "Selective deposition: a molecule's loss from a layer of HexSH [hexanethiol] on each surface, by H₂O [water]", "what_changes": "the surface"}, {"series": "Selective deposition: a molecule's loss from a layer of each inhibitor on bare W(110), by H₂O [water]", "what_changes": "the inhibitor"}, {"series": "Selective deposition: a molecule's loss from a layer of HexSH [hexanethiol] on bare W(110), by each co-reactant", "what_changes": "the co-reactant"}], "method": {"slab": "The slab was cut from the bulk crystal, with 4 atomic layers. The lowest 2 are held at the bulk's places. Its pattern was then repeated in a wider cell. It carries a layer of C₆H₁₃S from HexSH, held by S–W bonds (HexSH → C₆H₁₃S* + ½ H₂), with 9 in the cell, or 6.1 per nm². Learned potentials proposed that packing, and it's full by our own criterion. For each sort of loss up to three molecules were tried, from the half that the potential finds better held (or the nearest pairs, for a disulfide), and the easiest is given. A weaker one may go sooner, and the last ones later. For this record DFT relaxed all but the 42 held atoms of the slab's 264 (W₈₄C₅₄H₁₁₇S₉), in a periodic cell of 12.94 by 12.94 Å at 118° (1.48 nm²) that is 32.5 Å high.", "dft": "Plane-wave PAW DFT, with a cutoff of 540 eV (around which the plane waves fade out), a 2×2 mesh of k-points shifted from Γ by 0.5 and 0.5 of a step, Gaussian smearing of 0.2 eV and a dipole correction. Each gas is one molecule in a box, at the same cutoff. Structures were converged on r²SCAN+rVV10's own forces, to 0.03 eV/Å unless a doubt says otherwise, by our optimiser, in which a learned potential only chooses the next point. Each energy is then a single point with a search for lower electronic states, magnetic ones included. The values in optB88-vdW, rev-vdW-DF2 and RPBE are such single points on r²SCAN+rVV10's structures, and not those methods' own minima or saddles. RPBE has no dispersion term, so can put a state that dispersion binds, as it does a large adsorbed molecule, far too high.", "search_for_poses": "The bound state is the lowest unreacted one that the searches for reactions met, so only places near the reacting sites were tried.", "search_for_reactions": "The sorts of reaction were chosen by rule, from the molecule's groups and the face's sites. Each was searched with the potential PET-MAD (PET-MAD-S 1.6, learned from r²SCAN without spin), with D3(BJ) added, from many docked starts at a few sites of each kind, by climbing from half-made bonds and by driving them. DFT followed the likeliest paths of the likeliest sorts, going by their tops and by how firmly their products are held. A product is its own path's, and a lower one may lie at another site. A saddle has a negative curvature in DFT, and was followed down on both sides. No barrier was searched for between the gas, the bound state and a path's own start. A lower path, or another reaction altogether, may exist.", "warnings": "The optimiser's points go through the program's interface for dynamics, which can warn of a trajectory's energy whenever the search jumps to an unrelated structure. A real change of electronic state at a given structure shows against its single point, and is then listed as a doubt.", "states": "All of these are r²SCAN+rVV10's, unless a key names another method. An atom's number is its place in the cell, and a bonded neighbour is any atom within about 1.3 times the sum of the covalent radii, which at a saddle can be a mere contact. Energies count from the surface before the step, with any arriving gas far away. An imaginary wavenumber is from DFT's curvature along a direction that the optimiser's model gave, so its size is a lower limit. Where a molecule has no bound empty level, its LUMO is a state of its box. A d band's centre is taken from 10 eV below the Fermi level to 5 eV above. The dipole is the whole cell's, and is positive where its positive end is on top. Positions are those of the molecule and the atoms that hold it, with the vacuum along +z."}, "known_errors": ["This method's transition states missed our check against measurements: r²SCAN+rVV10 put 18 of 19, mostly of small molecules on silicon and metals, lower against the gas than experiments do, and was off by 0.38 eV on average (76% of their mean size, or 3.7 decades in a rate at 250 °C), and rev-vdW-DF2 by 0.30 eV (59%). A second check judged r²SCAN+rVV10's mean errors by pass marks that we fixed beforehand. Its measurements are mostly of small molecules, and its desorptions mostly of weakly bound ones, near 200 K. The 55 free-energy barriers to desorption from metals were 22% off, mostly too high, which passes, but is no better than guessing one value for all (rev-vdW-DF2 was 30% off, mostly too low, and misses). Without Au and Ag r²SCAN+rVV10's error is 32%, which would miss. The 31 on bare oxides and graphite were 18% off, which passes (rev-vdW-DF2 was 29% off, and misses). The 20 prefactors of desorption were 1.5 decades off, mostly too high, which only just passes, but is no better than guessing one value for all. The 16 free-energy barriers to a first reaction on metals were 26% off, mostly too low, which misses (rev-vdW-DF2 was 26% off, mostly too low, and misses). The 14 free-energy barriers to a layer's decomposition on metals were 51% off, mostly too high, which misses, and is no better than guessing one value for all (rev-vdW-DF2 was 50% off, and misses). The worst was four times too high, in a perfect layer that left its fragments no free site, and 3 more layers gave no value. The 10 chances that a precursor reacts at a collision were 4.2 decades off, too high in 8, which misses, and is no better than guessing one value for all (rev-vdW-DF2 was 4.0 decades off, too high in 8, and misses). About half of those references are our estimates from the dose that saturates a face, whereas the calculation is for its best site. The 12 chances that H₂ or CH₄ reacts at a collision with a metal were 1.6 decades off, too high in 12, which passes (rev-vdW-DF2 was 1.0 decades off, too high in 10, and passes). The 43 full layers' densities were 27% off, which misses. On metals the outcome was right for 42 of 43 molecules that react on heating, and 18 of 27 that leave whole, which misses. Another 5 of its slowest cases hadn't ended. No rate was checked for a precursor of Mo, Ru or Hf, on a native oxide, or for any precursor on a layer.", "Outside the rates, energies are electronic ones, extrapolated to no smearing, with no zero-point, thermal or entropy terms and no spin–orbit coupling. They hold for this slab and coverage, and the slab's size wasn't varied for this case.", "The layer is one small, perfect patch, and its neighbours' rearranging adds noise to every energy. A molecule beside a gap, a step or an earlier loss may go much sooner. One that has made further bonds to the face or to its neighbours, which this layer leaves out, may go much later.", "These are calculated steps on ideal slabs, and no forecast of whether or where a film grows, even where the methods agree. A rule that we built on such steps called 22 of 50 published cases of selective deposition rightly (44%), where always saying “no selectivity” gets 25."], "doubts": ["Some of these results are doubtful; see the notes after them."], "binding": {"reference": "The binding counts from another form of the surface, 0.17 eV below the prepared one in r²SCAN+rVV10, which was met in this search, so that the surface's own rearrangement isn't taken for binding. “The surface alone” below is that form, whose levels and dipole can differ from the prepared one's.", "value": {"quantity": "adsorption energy, which is negative where it binds. With its sign turned it's the barrier to desorption, if none lies in the way of adsorption"}, "held_by": "1 bond between its O and the face's W and 2 hydrogen bonds between its H and the face's S", "shortest_distances_Å": {"its O to the face's W": 2.35, "its H to the face's S": 2.35}, "states": {"the surface alone": {"bonded_neighbours_Å": {"W75": "S151 2.47, 10 W at 2.65 to 3.18"}, "bader_charges_e": {"W75": 0.14}, "work_function_eV": 2.5, "d_band_centres_from_the_fermi_level_eV": {"W75": -0.42}, "dipole_e_Å": 2.1}, "the free molecule": {"bonded_neighbours_Å": {"O265": "H266 0.96, H267 0.96", "H266": "O265 0.96"}, "bader_charges_e": {"O265": -1.13, "H266": 0.57}, "homo_lumo_gap_eV": {"r²SCAN+rVV10": 7.22}}, "the bound molecule": {"bonded_neighbours_Å": {"W75": "O265 2.35, 10 W at 2.69 to 3.17", "O265": "H267 0.98, H266 0.98, W75 2.35", "H266": "O265 0.98"}, "bader_charges_e": {"W75": 0.24, "O265": -1.21, "H266": 0.58, "sum over the atoms from the gas": -0.04}, "work_function_eV": 2.65, "dipole_e_Å": 1.97}}, "vibrations": {"method": "r²SCAN+rVV10, harmonic, with imaginary wavenumbers written as negative", "moving_atoms": "H2O", "zero_point_energy_less_the_reactants_eV": 0.09, "wavenumbers_per_cm": [3553, 3480, 1567, 674, 585, 272, 254, 210, 145]}, "positions_Å": "W75 -8.46 10.43 12.67; O265 -8.72 10.63 15.00; H266 -9.65 10.33 14.98; H267 -8.81 11.61 14.99"}, "reactions": [{"sort": "the group's replacement by the co-reactant", "equation": "C₆H₁₃S* + H₂O → HexSH + OH*", "reacting_bonds": {"where_the_path's_search_began": "at a W atom bonded to one S and ten W, for the second molecule that was tried", "bonds_to_form": ["H266–S211"], "bonds_to_break": ["O265–H266"], "pairs_that_the_search_drew_together": ["O265–W83"], "bonds_free_to_break_or_stay": ["S211–W79", "S211–W80", "S211–W83"]}, "outcome": "One saddle was found on the path.", "doubts": ["Some of these results are doubtful; see the notes after them."], "reference": "Its energies count from another form of the surface, 0.17 eV below the prepared one in r²SCAN+rVV10.", "values": [{"quantity": "barrier, from the bound molecule to the highest saddle"}, {"quantity": "energy of the highest saddle, from the reactants apart", "eV": {"optB88-vdW": 0.7, "rev-vdW-DF2": 0.77, "RPBE": 1.65}}, {"quantity": "reaction energy with all the products on the surface, from the reactants apart"}, {"quantity": "reaction energy with the by-product in the gas, from the reactants apart", "eV": {"optB88-vdW": 2.35, "rev-vdW-DF2": 2.12, "RPBE": -0.25}}, {"quantity": "desorption energy of the by-product, which includes the surface's relaxation afterwards, with no barrier searched for"}], "states": [{"state": "the path's start", "is": "a minimum", "energy_eV": 0.36, "lengths_Å": {"H266–S211": 1.88, "O265–H266": 1.01, "O265–W83": 2.28, "S211–W79": 2.46, "S211–W80": 2.47, "S211–W83": 3.15}}, {"state": "the saddle", "is": "a saddle", "lengths_Å": {"H266–S211": 1.38, "O265–H266": 1.62, "O265–W83": 2.03, "S211–W79": 2.42, "S211–W80": 2.47, "S211–W83": 3.16}, "angles_deg": {"O265–H266–S211": 134, "W79–S211–H266": 115, "W80–S211–H266": 111, "W83–S211–H266": 64}, "imaginary_wavenumber_per_cm": 69, "bonded_neighbours_Å": {"W79": "S211 2.42, 10 W at 2.69 to 3.21", "W80": "S211 2.47, 10 W at 2.70 to 3.19", "W83": "O265 2.03, 10 W at 2.69 to 3.18", "S211": "H266 1.38, C210 1.85, W79 2.42, W80 2.47", "O265": "H267 0.97, W83 2.03", "H266": "S211 1.38"}, "bader_charges_e": {"W79": 0.21, "W80": 0.16, "W83": 0.42, "S211": -0.38, "O265": -1.21, "H266": 0.17}, "work_function_eV": 2.53, "dipole_e_Å": 2.07}, {"state": "the path's end", "is": "a minimum", "lengths_Å": {"H266–S211": 1.36, "O265–H266": 1.86, "O265–W83": 2.12, "S211–W79": 2.4, "S211–W80": 2.46, "S211–W83": 3.15}, "bonded_neighbours_Å": {"W79": "S211 2.40, 10 W at 2.70 to 3.20", "W80": "S211 2.46, 10 W at 2.69 to 3.18", "W83": "O265 2.12, 10 W at 2.64 to 3.18", "S211": "H266 1.36, C210 1.85, W79 2.40, W80 2.46", "O265": "H267 0.98, W83 2.12, W84 2.19", "H266": "S211 1.36"}, "bader_charges_e": {"W79": 0.23, "W80": 0.17, "W83": 0.29, "S211": -0.31, "O265": -1.22, "H266": 0.06}, "work_function_eV": 2.53, "dipole_e_Å": 2.06, "other_bonds_since_the_reactants": "W84–O265 formed"}, {"state": "the surface after the step", "is": "a minimum", "lengths_Å": {"O265–W83": 2.1}, "bonded_neighbours_Å": {"W79": "10 W at 2.63 to 3.14", "W80": "10 W at 2.62 to 3.16", "W83": "O265 2.10, 10 W at 2.63 to 3.21", "O265": "H267 0.97, W83 2.10, W84 2.20"}, "bader_charges_e": {"W79": 0.03, "W80": 0.03, "W83": 0.29, "O265": -1.21}, "work_function_eV": 2.55, "dipole_e_Å": 2.05, "other_bonds_since_the_reactants": "W84–O265 formed"}, {"state": "the leaving gas", "is": "a molecule of C₆H₁₄S", "lengths_Å": {"H266–S211": 1.34}, "bonded_neighbours_Å": {"S211": "H266 1.34, C210 1.82", "H266": "S211 1.34"}, "bader_charges_e": {"S211": 0.0, "H266": -0.06}, "homo_lumo_gap_eV": {"r²SCAN+rVV10": 5.35}}], "positions_Å": {"the saddle": "W79 7.17 8.74 12.64; W80 6.98 11.48 12.68; W83 9.69 9.81 12.69; C205 7.72 9.72 22.48; C206 7.12 9.08 21.23; C207 7.60 9.71 19.94; C208 6.89 9.17 18.71; C209 7.38 9.78 17.41; C210 6.44 9.52 16.25; S211 7.24 10.04 14.67; H212 7.37 9.23 23.39; H213 7.46 10.78 22.54; H214 8.81 9.65 22.47; H215 6.02 9.16 21.28; H216 7.33 8.01 21.22; H217 7.46 10.80 19.98; H218 8.69 9.56 19.83; H219 5.81 9.35 18.82; H220 7.00 8.08 18.66; H221 8.38 9.37 17.17; H222 7.52 10.86 17.53; H223 6.21 8.46 16.13; H224 5.51 10.08 16.34; O265 9.99 10.36 14.63; H266 8.49 10.19 15.23; H267 10.92 10.48 14.88", "the surface after the step": "W79 7.16 8.78 12.60; W80 6.94 11.46 12.59; W83 9.59 9.81 12.66; W84 9.50 12.54 12.75; O265 9.60 11.05 14.36; H267 10.50 11.12 14.71"}, "notes_on_the_results": {"doubts": ["Its top has no imaginary vibration among the atoms that were moved, so it's very flat, or needs more of the face to move.", "The search met a form of the surface 0.17 eV below the one that it began from, and energies count from the lower. A state that doesn't share that form may be too high by about as much.", "The path's start lies 0.53 eV above the adsorbed complex. No path up to it was converged, so a higher saddle may lie there.", "At the saddle none of the step's own bonds is clearly forming or breaking: each is either well beyond a bond's length or little changed by the unstable mode, in which O265 moves most. So it's either a very loose saddle or that of another motion on the way, such as a group's turning. Values that rest on it are this path's, and a better path may lie lower."]}}], "notes_on_the_results": {"doubts": ["The layer is crowded, in that its weakest molecule gains 0.6 eV less than a lone one in r²SCAN+rVV10. Any one molecule's loss can relieve that, so a fast loss may only thin the layer.", "The face has rearranged under the bound molecule, in that 1 of its W–S bonds parted. The binding includes that, and no barrier to it was searched for."]}, "run_times": ["r²SCAN+rVV10 relaxation, with the learned potential PET-MAD choosing the steps, 5 runs (246 to 267 atoms): 305 to 569 s each on 16 vCPUs (AMD EPYC, Intel Xeon).", "r²SCAN+rVV10 single point, with a search for lower electronic states, 8 runs (246 to 267 atoms): 1,274 to 4,690 s each on 16 vCPUs (AMD EPYC, Intel Xeon).", "r²SCAN+rVV10 relaxation of a molecule in the DFT code, with the learned potential PET-MAD choosing the steps, 2 runs (3 to 21 atoms): 14 to 101 s each on 8 vCPUs (AMD EPYC, Intel Xeon).", "r²SCAN+rVV10 single point of a molecule in the DFT code, with a search for lower electronic states, 2 runs (3 to 21 atoms): 15 to 109 s each on 8 vCPUs (AMD EPYC, Intel Xeon).", "search for the step's paths with the learned potential PET-MAD and D3(BJ) (267 atoms): 9,277 s on 32 vCPUs (AMD EPYC).", "r²SCAN+rVV10 search for saddles and their ends in the DFT code, with the learned potential PET-MAD choosing the steps (267 atoms): 4,182 s on 16 vCPUs (AMD EPYC).", "anneals by molecular dynamics, and relaxations with a learned potential, and not DFT (246 atoms): 40 s on one shared H100.", "rev-vdW-DF2 single point of a molecule in the DFT code, with a search for lower electronic states, 2 runs (3 to 21 atoms): 9 to 70 s each on 8 vCPUs (AMD EPYC, Intel Xeon).", "optB88-vdW single point of a molecule in the DFT code, with a search for lower electronic states, 2 runs (3 to 21 atoms): 16 to 72 s each on 8 vCPUs (AMD EPYC, Intel Xeon).", "RPBE single point of a molecule in the DFT code, with a search for lower electronic states, 2 runs (3 to 21 atoms): 6 to 33 s each on 8 vCPUs (AMD EPYC, Intel Xeon).", "rev-vdW-DF2 single point, with a search for lower electronic states (264 atoms): 856 s on 16 vCPUs (AMD EPYC).", "optB88-vdW single point, with a search for lower electronic states (264 atoms): 822 s on 16 vCPUs (AMD EPYC).", "RPBE single point, with a search for lower electronic states (264 atoms): 798 s on 16 vCPUs (AMD EPYC).", "rev-vdW-DF2 single points on 4 structures in the DFT code, with a search for lower electronic states (267 atoms): 3,979 s on 16 vCPUs (Intel Xeon).", "optB88-vdW single points on 4 structures in the DFT code, with a search for lower electronic states (267 atoms): 4,619 s on 16 vCPUs (Intel Xeon).", "RPBE single points on 4 structures in the DFT code, with a search for lower electronic states (267 atoms): 2,946 s on 16 vCPUs (AMD EPYC).", "r²SCAN+rVV10 force constants by finite differences in the DFT code, 10 runs (246 to 267 atoms): 3,179 to 16,247 s each on 16 vCPUs (AMD EPYC, Intel Xeon).", "r²SCAN+rVV10 force constants by finite differences in the DFT code, 2 runs (3 to 21 atoms): 57 to 3,630 s each on 8 vCPUs (AMD EPYC, Intel Xeon)."]}